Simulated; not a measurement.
{"formula": "CaTiSiO5", "space_group": "C2/c", "property": "relaxed structure and ground state", "method": {"name": "AM05", "program": "VASP 6.6.1", "in_general": "The crystal is relaxed with density functional theory in VASP, a plane-wave PAW code, using AM05, a GGA functional, with spin. DFT starts from a learned potential's guess (PET-MAD or PET-OMat) where that lies near the starting structure, and from the starting structure too where the guess goes far. A few collinear magnetic orders are tried wherever a moment survives, and the relaxation keeps the starting symmetry unless such an order lowers it. All this is at 0 K, for perfectly ordered crystals, without zero-point energy, spin–orbit coupling, a Hubbard U or long-range dispersion forces. VASP gives the energies, forces and stresses, and our own optimiser moves the atoms and the cell, with the stress corrected for the finite cutoff."}, "values": {"volume_Å3_per_atom": 11.54, "density_g_per_cm3": 3.53, "band_gap_eV": 3.06, "least_direct_gap_eV": 3.17, "magnetic_order": "none"}, "structure": {"cell": {"a": 6.596, "b": 8.683, "c": 7.059, "beta": 114.01}, "sites": [["Ca", "4e", 0, 0.3283, 0.25], ["Ti", "4a", 0, 0, 0], ["Si", "4e", 0, 0.6804, 0.25], ["O", "4e", 0, 0.0692, 0.25], ["O", "8f", 0.1003, 0.213, 0.6153], ["O", "8f", 0.1865, 0.4371, 0.909]], "relaxed_in": "AM05", "starting_structure": "a calculated one from the Materials Project", "before_relaxation": {"space_group": "C2/c", "cell": {"a": 6.637, "b": 8.791, "c": 7.118, "beta": 113.81}, "sites": [["Ca", "4e", 0, 0.3293, 0.25], ["Ti", "4a", 0, 0, 0], ["Si", "4e", 0, 0.6809, 0.25], ["O", "4e", 0, 0.0692, 0.25], ["O", "8f", 0.1004, 0.2129, 0.6161], ["O", "8f", 0.1856, 0.4358, 0.9088]]}}, "measured": ["Measured at 298 K, in space group P2_1/c: a = 6.562 Å, b = 8.714 Å, c = 7.068 Å and β = 113.82° (Taylor and Brown, American Mineralogist 61, 435, 1976; COD 9000509). The relaxed volume is 0.1% smaller. The relaxed crystal is more symmetric than the measured one: its cell's shape differs by strains of up to 0.6%, and its atoms are displaced by up to 0.10 Å. The measured crystal has twice as many atoms in its primitive cell."], "notes_on_the_results": {"notes": ["Relaxed CaTiSiO₅: space group C2/c, 16 atoms in the primitive cell, 11.54 Å³ per atom, 3.53 g/cm³", "Neighbours: Ca has 9 O (7 at 2.25 to 2.59 and 2 at 3.26 Å) and 1 Si at 3.06 Å [2 more O at 3.57 Å]. Ti has 6 O (2 at 1.86, 2 at 1.98 and 2 at 2.02 Å) [TiO₆ octahedron]. Si has 4 O (2 at 1.64 and 2 at 1.65 Å) [SiO₄ tetrahedron, angles 103 to 112°]. O1 has 2 Ti at 1.86 Å (142° apart) and 1 Ca at 2.25 Å. O2 has 1 Si at 1.65 Å, 1 Ti at 2.02 Å (Si–O–Ti 127°) and 2 Ca at 2.44 and 2.59 Å. O3 has 1 Si at 1.64 Å, 1 Ti at 1.98 Å (Si–O–Ti 142°) and 2 Ca at 2.41 and 3.26 Å. The shortest Ti–Si distance is 3.29 Å, Ca–Ti 3.35 Å, Ti–Ti 3.53 Å, Si–Si 3.91 Å and Ca–Ca 3.96 Å.", "Elemental O couldn't be calculated in AM05, so there is no formation energy.", "Magnetism: no moments survive from a start with parallel spins.", "Band gap (AM05): 3.06 eV, indirect, from a point near k = (0.4, 0, −0.25) to Γ. The least direct gap is 3.17 eV, at a point near k = (0, 0.22, 0). Here k is in the reciprocal axes of the conventional cell."]}, "run_times": {"this_calculation": ["The learned potential PET-MAD, first guess at the structure, which DFT may not use (16 atoms): 13 s on 4 vCPUs (AMD EPYC).", "VASP, AM05 single point, 2 runs (16 atoms): 48 s (120 k-points) and 52 s (30 k-points, spin-polarised, light settings) on 32 vCPUs (AMD EPYC).", "The learned potential PET-OMat, finite-difference Hessian to precondition DFT's relaxation (16 atoms): 12 s on 4 vCPUs (AMD EPYC).", "VASP, AM05 relaxation (16 atoms, 30 k-points, 3 steps): 74 s on 32 vCPUs (AMD EPYC).", "VASP, AM05 single point with band energies (16 atoms, 48 k-points, bands at 158 k-points): 2.0 min on 32 vCPUs (AMD EPYC).", "Together these used 2.6 vCPU-hours."]}}